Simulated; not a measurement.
{"material": "amorphous SiO₂/largely crystalline HfO₂ with an oxide layer of 50% Dy and 50% Pr", "family": "dipole layers between amorphous silica and largely crystalline hafnia", "design": {"dopant": "Pr", "codopant": "Dy", "share": 50}, "added_cations_1e14_per_cm2": {"Dy": 3.63, "Pr": 3.63}, "method": "Learned potentials made this structure. NEP89 quenched the two films, and PET-MAD relaxed them, and then, with every mass set to 25 u, melted the middle of the stack at 5000 K, held it at 3200 K for 4.5 ps, cooled it to 1400 K in 9 ps and then to 100 K, and relaxed it. r²SCAN in our DFT code at 500 eV (PAW, Γ point, dipole correction) then relaxed it for up to 12 steps, towards 0.12 eV/Å. Atoms tagged 0 stayed where the potentials put them, and those tagged 2 moved as one body. The undoped stacks' and crystalline oxides' values were calculated beforehand in our DFT code, with the same PAW files. A threshold shift is the vacuum step of a blank, which is the same stack with a layer of HfO₂, less this stack's. The learned potential is poor for open 4f shells, so it melted Y in place of Dy, and only the DFT relaxation tells the two apart. There Dy is trivalent, with its 4f electrons held in the core, so their levels are left out of the gap. The learned potential is poor for open 4f shells, so it melted La in place of Pr, and only the DFT relaxation tells the two apart. There Pr is trivalent, with its 4f electrons held in the core, so their levels are left out of the gap.", "check_against_measurements": "This method missed its check: for six elements, differences between mean shifts were 0.32 V off, where 0.25 was allowed and predicting no change gives 0.44. That supports a large change's direction, and not its size. The other quantities are unchecked. Measured with Dy alone, in other stacks: about −0.25 V from a 1 nm cap, of which an unknown share reached the interface (Van Elshocht et al., Journal of Vacuum Science and Technology B 27, 209, 2009). No measured shift was compared for Pr.", "limits": "There is no silicon channel, gate metal or fixed charge, and the layer was put at the interface by hand. The potentials have no explicit long-range electrostatics. PET-MAD's energies favour large dipoles more than r²SCAN's do, so it probably exaggerates differences between layers. The slab's free faces can set its gap. The melt's height is fixed by an assumed volume for each oxide, which the added thickness mostly repeats.", "note": "This is one small glass. Its step scatters from glass to glass by 0.6 to 1.2 V, depending on the layer, so only the mean of many is a prediction. A state's shares are as our DFT code divides it among the atoms, and another division would give other shares.", "caution": "Some of these results are doubtful; see the notes after them.", "zero_of_the_shifts": "The blank only adds HfO₂ to HfO₂, which should shift nothing, yet its vacuum step lies 0.26 ± 0.05 V from that of the stack with no layer, for an unknown cause. So the zero of these shifts is unsure by about that much, and those from the blank were mostly more negative than the measured ones.", "threshold_shift_of_all_cells_V": {"mean": -0.549, "standard_error": 0.068, "cells": 128, "mean_from_the_stack_with_no_layer": -0.284}, "r2SCAN": {"vacuum_step_hafnia_less_silica_eV": -1.2, "slab_gap_eV": 4.216, "highest_filled_state_shares": {"O": 0.94, "Si": 0.02, "Hf": 0.0, "Dy": 0.03, "Pr": 0.01}, "lowest_empty_state_shares": {"O": 0.42, "Si": 0.0, "Hf": 0.54, "Dy": 0.0, "Pr": 0.04}, "threshold_shift_V": -0.426, "largest_force_left_eV_per_angstrom": 0.128, "dopants": {"Dy": {"effective_coordination_number": 5.34, "oxygen_bond_angstrom": 2.263, "share_of_its_oxygens_on_Si": 0.42, "share_of_its_oxygens_on_Hf": 0.58}, "Pr": {"effective_coordination_number": 5.86, "oxygen_bond_angstrom": 2.454, "share_of_its_oxygens_on_Si": 0.22, "share_of_its_oxygens_on_Hf": 0.74}}, "Si_O_Si_bridges": 43, "oxygens_on_one_Si": 10, "O_O_bonds": 0}, "structure_from_the_learned_potentials": {"cell_angstrom": [10.5, 10.5, 30.0], "elements": "O Si O O O O O O O O O O O Si Si Si O O Si Si O O O O Si Si O Si Si O Si O Si O O O O Si O Si Si O O O Si O O O O O Si O O O O O O O Si O Si O Si O O Si Si Si Si O O O O Hf O O O Hf O O O Hf O O Hf O O Hf Hf O O Hf O O O O Hf O O O O Hf Hf O Hf O Hf Hf O Hf O O O Hf O O Hf O O Hf O O O Hf Hf O Hf O O O O Hf Hf O O Hf O O O O O Hf O O O Dy O O O O Pr Dy Pr O O O Dy Pr O O O Dy O Pr", "tags": "10011000111011110011001000001110011011000111110101101001111000011100110012112122211122112221111112212122222121121222112122112111221221122111222111111111111111111111", "positions_angstrom": [[7.454, 8.604, 12.109], [8.002, 7.991, 6.369], [7.133, 3.147, 7.74], [7.906, 6.539, 9.784], [3.145, 3.845, 10.8], [8.863, 3.274, 5.832], [6.727, 7.056, 5.982], [1.797, 2.548, 8.819], [9.4, 6.84, 12.705], [6.696, 5.982, 13.06], [2.152, 6.2, 11.239], [3.029, 1.208, 6.905], [2.312, 8.326, 12.927], [6.333, 9.782, 12.152], [9.741, 2.891, 12.51], [10.094, 5.741, 13.744], [7.755, 9.486, 5.707], [6.931, 1.698, 5.483], [5.338, 5.81, 12.285], [2.926, 7.523, 11.706], [6.109, 5.636, 8.115], [7.339, 0.576, 7.844], [0.712, 4.456, 9.869], [2.779, 5.827, 8.721], [5.842, 5.8, 6.528], [6.678, 1.872, 8.61], [9.803, 2.257, 8.288], [6.895, 0.259, 6.285], [4.563, 8.966, 9.792], [4.385, 4.673, 12.923], [3.979, 3.32, 12.116], [10.271, 7.116, 8.5], [10.006, 3.238, 6.969], [2.708, 0.001, 14.488], [5.42, 2.651, 11.732], [5.298, 10.439, 6.287], [10.37, 4.352, 12.925], [6.952, 2.206, 11.611], [10.113, 4.796, 7.415], [2.876, 5.554, 7.121], [8.895, 7.682, 9.159], [7.268, 2.04, 10.058], [9.922, 1.863, 13.746], [5.336, 9.891, 10.898], [9.079, 8.315, 12.058], [3.22, 2.264, 13.069], [8.03, 8.326, 7.954], [5.646, 5.489, 10.717], [1.516, 6.285, 6.536], [5.737, 9.692, 13.634], [3.262, 1.544, 14.579], [4.183, 9.732, 8.453], [8.106, 3.103, 12.282], [0.881, 2.665, 6.32], [4.234, 6.1, 6.397], [9.412, 8.503, 10.468], [4.437, 7.199, 12.362], [3.176, 8.456, 10.422], [2.223, 5.038, 10.099], [3.01, 3.944, 6.928], [10.464, 6.344, 7.076], [6.355, 4.455, 5.713], [4.367, 0.51, 7.49], [0.855, 6.448, 14.481], [10.336, 2.366, 11.024], [6.32, 6.35, 9.525], [2.219, 2.569, 7.239], [7.271, 3.165, 6.127], [0.343, 2.866, 9.549], [5.574, 7.773, 9.467], [9.401, 7.14, 6.07], [5.075, 1.674, 8.393], [5.376, 7.142, 15.325], [9.124, 10.144, 24.089], [3.709, 7.054, 20.766], [9.43, 8.85, 19.322], [5.623, 8.681, 22.696], [9.013, 6.8, 20.217], [2.124, 0.904, 22.509], [2.124, 3.429, 22.697], [7.374, 0.938, 24.465], [5.115, 6.043, 17.08], [7.706, 5.114, 20.525], [8.166, 1.661, 16.053], [7.373, 7.562, 22.985], [3.872, 6.189, 24.456], [2.563, 4.282, 19.909], [1.646, 6.208, 16.518], [2.124, 10.146, 24.09], [3.875, 8.996, 24.516], [9.122, 0.898, 22.506], [5.707, 1.049, 20.352], [7.287, 2.459, 20.826], [7.408, 9.771, 17.503], [4.948, 9.773, 19.794], [7.292, 7.745, 20.841], [7.674, 1.333, 17.898], [3.874, 0.938, 24.46], [2.124, 8.679, 22.698], [2.049, 6.935, 18.439], [5.624, 6.155, 22.504], [2.037, 6.117, 20.286], [3.873, 2.314, 22.99], [9.123, 3.424, 22.7], [5.624, 4.898, 24.086], [7.37, 3.748, 24.515], [3.872, 7.565, 22.987], [9.017, 5.299, 17.28], [7.372, 8.996, 24.512], [7.276, 6.636, 14.817], [2.885, 1.246, 18.296], [0.375, 3.745, 24.515], [2.447, 8.055, 15.961], [5.624, 10.147, 24.089], [9.125, 8.675, 22.697], [0.371, 6.186, 24.465], [8.889, 3.581, 20.106], [4.165, 2.292, 20.888], [9.127, 6.148, 22.504], [9.752, 0.128, 20.292], [2.118, 6.153, 22.506], [3.874, 3.748, 24.515], [9.951, 5.213, 19.28], [9.186, 8.689, 17.242], [0.373, 7.559, 22.99], [10.203, 10.021, 16.083], [6.638, 8.697, 19.188], [8.038, 7.031, 18.331], [0.374, 8.995, 24.517], [7.373, 6.189, 24.457], [3.383, 5.186, 16.467], [2.123, 4.897, 24.088], [7.372, 2.311, 22.991], [0.388, 7.24, 20.903], [7.473, 0.027, 19.98], [0.374, 2.31, 22.989], [5.623, 3.43, 22.695], [8.219, 8.286, 15.375], [10.222, 7.017, 16.955], [10.498, 2.354, 20.82], [5.626, 0.904, 22.508], [9.124, 4.896, 24.089], [0.371, 0.936, 24.461], [9.783, 9.385, 13.035], [7.173, 0.704, 12.24], [0.921, 8.953, 14.513], [5.18, 4.463, 18.293], [5.799, 1.752, 18.44], [8.383, 3.442, 18.157], [2.274, 2.403, 15.571], [5.313, 4.805, 20.492], [4.032, 8.605, 14.414], [8.111, 0.058, 14.509], [9.562, 1.134, 18.614], [8.983, 5.434, 14.922], [0.32, 4.484, 16.711], [4.049, 2.728, 17.173], [2.884, 9.194, 18.811], [4.684, 1.677, 15.348], [7.025, 5.48, 16.455], [1.184, 10.341, 20.066], [2.115, 2.059, 20.124], [5.15, 7.628, 18.261], [0.104, 2.201, 16.106]]}, "structure_after_r2SCAN": {"cell_angstrom": [10.5, 10.5, 30.0], "elements": "O Si O O O O O O O O O O O Si Si Si O O Si Si O O O O Si Si O Si Si O Si O Si O O O O Si O Si Si O O O Si O O O O O Si O O O O O O O Si O Si O Si O O Si Si Si Si O O O O Hf O O O Hf O O O Hf O O Hf O O Hf Hf O O Hf O O O O Hf O O O O Hf Hf O Hf O Hf Hf O Hf O O O Hf O O Hf O O Hf O O O Hf Hf O Hf O O O O Hf Hf O O Hf O O O O O Hf O O O Dy O O O O Pr Dy Pr O O O Dy Pr O O O Dy O Pr", "tags": "10011000111011110011001000001110011011000111110101101001111000011100110012112122211122112221111112212122222121121222112122112111221221122111222111111111111111111111", "positions_angstrom": [[7.299, 8.674, 12.038], [8.002, 7.991, 6.369], [7.133, 3.147, 7.74], [7.901, 6.535, 9.78], [3.135, 3.917, 10.682], [8.863, 3.274, 5.832], [6.727, 7.056, 5.982], [1.797, 2.548, 8.819], [9.23, 6.955, 12.626], [6.567, 6.044, 13.013], [2.03, 6.234, 11.221], [3.029, 1.208, 6.905], [2.168, 8.47, 12.812], [6.22, 9.882, 12.147], [9.717, 2.97, 12.502], [9.923, 5.876, 13.672], [7.755, 9.486, 5.707], [6.931, 1.698, 5.483], [5.208, 5.872, 12.248], [2.799, 7.572, 11.662], [6.109, 5.636, 8.115], [7.339, 0.576, 7.844], [0.674, 4.478, 9.82], [2.779, 5.827, 8.721], [5.842, 5.8, 6.528], [6.678, 1.872, 8.61], [9.803, 2.257, 8.288], [6.895, 0.259, 6.285], [4.533, 8.967, 9.791], [4.279, 4.699, 12.864], [3.959, 3.374, 11.975], [10.271, 7.116, 8.5], [10.006, 3.238, 6.969], [2.5, 0.221, 14.405], [5.433, 2.791, 11.596], [5.298, 10.439, 6.287], [10.253, 4.475, 12.901], [6.942, 2.287, 11.555], [10.113, 4.796, 7.415], [2.876, 5.554, 7.121], [8.895, 7.682, 9.159], [7.32, 2.038, 10.03], [9.896, 1.93, 13.714], [5.203, 9.95, 10.909], [8.928, 8.435, 12.003], [3.195, 2.225, 12.788], [8.03, 8.326, 7.954], [5.547, 5.565, 10.685], [1.516, 6.285, 6.536], [5.624, 9.845, 13.622], [3.08, 1.763, 14.375], [4.183, 9.732, 8.453], [8.082, 3.167, 12.25], [0.881, 2.665, 6.32], [4.234, 6.1, 6.397], [9.34, 8.581, 10.43], [4.287, 7.246, 12.357], [3.128, 8.416, 10.334], [2.165, 5.086, 10.07], [3.01, 3.944, 6.928], [10.464, 6.344, 7.076], [6.355, 4.455, 5.713], [4.367, 0.51, 7.49], [0.67, 6.621, 14.385], [10.341, 2.426, 11.033], [6.306, 6.383, 9.517], [2.219, 2.569, 7.239], [7.271, 3.165, 6.127], [0.338, 2.878, 9.541], [5.611, 7.835, 9.461], [9.401, 7.14, 6.07], [5.075, 1.674, 8.393], [5.212, 7.384, 15.177], [8.588, 10.602, 23.906], [3.023, 7.727, 20.567], [8.995, 9.269, 19.146], [5.087, 9.139, 22.513], [8.512, 7.252, 20.044], [1.587, 1.362, 22.326], [1.588, 3.887, 22.514], [6.838, 1.396, 24.282], [4.93, 6.401, 16.962], [7.199, 5.612, 20.325], [8.04, 2.097, 15.889], [6.836, 8.02, 22.802], [3.336, 6.646, 24.274], [2.266, 4.779, 19.918], [1.402, 6.47, 16.365], [1.588, 10.604, 23.907], [3.339, 9.454, 24.334], [8.586, 1.356, 22.323], [5.306, 1.511, 20.1], [6.712, 3.002, 20.673], [7.147, 10.19, 17.227], [4.628, 10.213, 19.546], [6.835, 8.272, 20.648], [7.36, 1.776, 17.663], [3.338, 1.396, 24.277], [1.588, 9.137, 22.515], [1.685, 7.191, 18.294], [5.088, 6.613, 22.321], [1.458, 6.515, 20.157], [3.337, 2.771, 22.807], [8.587, 3.882, 22.518], [5.088, 5.355, 23.903], [6.834, 4.206, 24.332], [3.336, 8.022, 22.804], [8.812, 5.538, 17.135], [6.836, 9.454, 24.329], [7.112, 6.872, 14.695], [2.017, 2.288, 17.823], [-0.161, 4.203, 24.332], [2.222, 8.292, 15.826], [5.088, 10.605, 23.906], [8.589, 9.133, 22.514], [-0.165, 6.644, 24.282], [8.398, 4.068, 20.058], [3.694, 2.674, 20.647], [8.591, 6.606, 22.322], [9.437, 0.556, 20.019], [1.582, 6.61, 22.324], [3.338, 4.205, 24.332], [9.586, 5.616, 19.252], [8.897, 8.981, 17.064], [-0.163, 8.017, 22.808], [10.022, 10.275, 15.954], [6.333, 9.184, 18.93], [7.636, 7.482, 18.149], [-0.162, 9.453, 24.334], [6.837, 6.647, 24.274], [3.186, 5.524, 16.295], [1.587, 5.354, 23.906], [6.836, 2.769, 22.808], [-0.13, 7.726, 20.74], [7.132, 0.584, 19.706], [-0.162, 2.768, 22.806], [5.087, 3.888, 22.512], [8.016, 8.556, 15.228], [9.937, 7.28, 16.864], [10.017, 2.772, 20.632], [5.09, 1.362, 22.325], [8.588, 5.354, 23.906], [-0.165, 1.394, 24.278], [9.602, 9.541, 12.946], [7.081, 0.791, 12.212], [0.771, 9.266, 14.365], [4.879, 4.83, 18.149], [5.398, 2.137, 18.182], [8.023, 3.796, 18.127], [2.075, 2.8, 15.12], [4.823, 5.091, 20.348], [3.84, 8.814, 14.313], [8.031, 0.371, 14.44], [9.285, 1.469, 18.316], [8.801, 5.636, 14.855], [0.091, 4.72, 16.681], [3.698, 3.235, 16.85], [2.617, 9.28, 18.846], [4.443, 1.92, 15.233], [6.823, 5.762, 16.348], [0.871, 10.803, 19.763], [1.639, 2.592, 19.874], [4.814, 8.019, 18.102], [0.122, 2.336, 16.221]]}, "notes_on_the_results": {"known_limit": "Where our DFT code holds a lanthanide's 4f shell in the core, it uses pslibrary's PAW files with an added f projector. That projector was set by agreement with VASP, so a repeat in VASP isn't wholly independent. "}, "run_times": ["melt and quench of 2 cells with the learned potential PET-MAD, 64 runs (164 atoms): 3,172 to 6,674 s each on 4 vCPUs (AMD EPYC, Intel Xeon).", "r²SCAN relaxation in our DFT code, 128 runs (164 atoms): 151 to 1,107 s each on 16 vCPUs (AMD EPYC, Intel Xeon).", "HSE06 single point in our DFT code, 4 runs (164 atoms): 592 to 872 s each on 16 vCPUs (AMD EPYC, Intel Xeon)."]}